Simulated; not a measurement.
{"property": "core-level binding energies and their shifts (XPS)", "surface": "dried amorphous SiO₂, with strained, exposed Si and 1.4 free OH per nm²", "species": "benzotriazole (benzotriazole), adsorbed whole. 1 of its N is bonded to 1 Si of the surface.", "structure_from": "r²SCAN+rVV10 in our DFT code relaxed it, after a search with a learned potential. It's the lowest structure found in which the adsorbate stays whole, and its reactions, which may lead lower, weren't searched for.", "series": ["Core levels after adsorption of aromatic rings on dried amorphous SiO₂, with strained, exposed Si and 1.4 free OH per nm², changing the ring", "Core levels after adsorption of benzotriazole on amorphous SiO₂, changing how the surface is ended"], "slab": "The slab was cut from a glass that the learned potential PET-MAD-S 1.6 quenched from the melt, and that r²SCAN+rVV10 relaxed to zero stress. Its lower part is held, and the cut bonds there are capped with H or OH. That potential chose which silanols to condense, and annealed the top, and r²SCAN+rVV10 then chose among several forms. Here its cell has 58 O, 29 Si, 13 H, 6 C and 3 N in all, on 1.45 nm², which makes 0.69 of the added species per nm². This is one patch of 1.5 nm² of one glass, whose sites differ from each other and from other patches'. It has strained small rings, and hollows about 5 Å deep. Its two silanols are a vicinal pair, with no hydrogen bond. One top Si is strongly flattened, and may be unusually reactive. The clean face is metastable, as a rearranged form of a slab of 95 atoms lies about 2.4 eV lower in r²SCAN+rVV10.", "definition": "A binding energy is the energy that takes one electron out of that atom's core shell, with the other electrons relaxed and the nuclei held, as in the main line of an X-ray photoelectron spectrum (XPS). It counts from the clean face's vacuum level, with the substrate's own lines held where they are on the clean face, as spectra are aligned in practice. A measured spectrum counts from the sample's Fermi level, and so lies several eV lower, so it's the distances between the lines here, the substrate's included, that compare with one. A shift is this line less the other, so that a positive one is a higher binding energy. Its initial-state part is the change in the depth of the shell's Kohn–Sham level without a hole, and its final-state part is the rest, which is negative where the hole is better screened. Satellites, multiplets and vibrations are left out.", "method": "Plane-wave PAW DFT in VASP 6.6.1, in r²SCAN, HSE06 and PBEsol, all on that one structure, with a cutoff of 450 eV, real-space projectors, Gaussian smearing of 0.05 eV, the Γ point, and the Coulomb kernel cut off across the vacuum. The PAW files are O, Si_GW, H, C and N_GW. Each energy is the difference of two self-consistent total energies, with and without the hole (ΔSCF). The hole is spherical and has no spin, and the rest of the core is frozen. The runs have no spin. The electron leaves the slab. Our own classical correction turns the thin slab, with a hole in every cell, into a thick solid with one hole. It treats the hole as a charge in a layered dielectric (after Komsa and Pasquarello, Phys. Rev. Lett. 110, 095505, 2013), whose permittivity is the slab's own answer to a field in r²SCAN. With a hole the bands' fillings are held, with few or no empty bands, so VASP's warnings of too few bands and of their order are expected. The energy is minimised until a step gains under 3 meV, or for at most 16 steps (twice, if those still gain over 30), in PBEsol from the ground state's orbitals, and then in each other functional from the last one's. That aims at the state which grows out of the ground state, though where the hole pulls an empty level down, electrons can drift into it. Charges are Bader's, from critic2, and count the hole's own. They're only a rough guide to a shift, since a hole makes its atom's basin swell, and the border between two atoms of one element moves easily. So a species' gain of Bader electrons overstates what the hole draws from the slab, most of all where its atom is bonded to the surface. A bond here is a distance within about 0.4 Å of the sum of two covalent radii.", "scale": "The calculation gives only differences, so each functional is made to match one measured line of each element, which no shift depends on: N 1s at 405.52 eV in NH3 gas (as given by Jana and Herbert, 2023); C 1s at 290.84 eV in CH4 gas (as given by Wang and Chong, 2025); Si 2p3/2 at 107.1 eV in SiH4 gas (our estimate from the 107.3 eV that Ozaki et al., 2016 give for Si 2p, which we take for the doublet's centre); O 1s at 539.9 eV in H2O gas (as given by Ozaki et al., 2016).", "known_errors": "Our lab check was on OH, water and small molecules on oxides, half of them on TiO₂. r²SCAN missed 14 measured shifts between two lines of one element in one sample by 0.30 eV on average, or 11% of their mean size (HSE06 by 0.31 eV and PBEsol by 0.29 eV), and by 1.1 at most, and had the right sign in 14 of the 14 of 0.2 eV or more. It missed 4 distances between lines of unlike elements by 0.34 eV on average, or 0.16% (HSE06 by 0.26 eV and PBEsol by 0.53 eV), and by 0.5 at most. That met our own marks. It had no case like this one, with such a species on this sort of substrate, so these values' errors may be larger. On the molecules by which we chose the PAW files, r²SCAN's shifts differed on average from those of all-electron PySCF, whose whole core relaxes, by 0.04 eV for N (1%; 8 molecules; 0.02 eV in the final-state part alone), 0.05 eV for C (1%; 10 molecules; 0.03 eV in the final-state part alone), 0.18 eV for Si (7%; 6 molecules; 0.11 eV in the final-state part alone) and 0.03 eV for O (2%; 8 molecules; 0.05 eV in the final-state part alone). In tests on a few insulators and semiconductors, a line moved by 0.03 eV on average and 0.16 at most with the holes twice as far apart, at the same coverage (21 holes, in PBEsol); by 0.03 eV on average and 0.10 at most with a thicker slab (9 holes, in PBEsol); by 0.01 eV on average and 0.08 at most with a finer k-mesh (15 holes, in PBEsol); by 0.03 eV on average and 0.13 at most with a cutoff of 600 eV and exact projectors (9 holes, in r²SCAN). Between our thin slabs of one compound, the distance of the substrate's own lines from each other varies by up to about 0.4 eV (0.7 in SrTiO₃). No shift of a surface species from a free molecule was checked against measurements, and such a one also has the error of the face's vacuum level. The lines are for this coverage, and include the field of the species in the other cells. In three PBEsol tests outside metals, a quarter of the coverage moved a line by 0.14 to 0.37 eV, or 14 to 27% of the species' change to the vacuum level. A line also depends on its structure: bonds 0.02 Å shorter moved one molecule's Hf 4f by 0.22 eV.", "substrate": {"about": "Its own lines are of a hole on one atom near the clean slab's middle, which is only 5 Å under its outermost atoms, moved by their initial-state shifts to the mean of that element's atoms there.", "binding_energy_eV": {"Si 2p3/2": {"r²SCAN": 108.81, "HSE06": 108.85, "PBEsol": 108.57}, "O 1s": {"r²SCAN": 538.17, "HSE06": 538.16, "PBEsol": 538.18}}, "standard_deviation_of_those_atoms'_levels_in_r²SCAN_eV": {"Si": 0.18, "O": 0.16}, "electronic_permittivity_in_the_slab's_middle_in_r²SCAN": 2.3, "change_of_the_vacuum_level_from_the_clean_face's_in_r²SCAN_eV": -1.68}, "lines": [{"line": "N 1s", "atom": "N1", "which_is": "N in benzotriazole, bonded to N and C, and to Si of the surface", "atoms_like_it_with_itself": 1, "bond_lengths_ang": {"N": [1.3], "C": [1.38], "surface Si": [1.89]}, "height_over_the_clean_face's_outermost_heavy_atom_ang": 0.2, "binding_energy_eV": {"r²SCAN": 407.56, "HSE06": 407.73, "PBEsol": 407.59}, "shifts": [{"from": "free benzotriazole's N bonded to N and C", "eV": {"r²SCAN": 2.38, "HSE06": 2.42, "PBEsol": 2.33}, "initial-state_part_in_r²SCAN_eV": 3.32, "final-state_part_in_r²SCAN_eV": -0.94}], "in_r²SCAN": {"bader_charge_without_and_with_the_hole_e": [-0.85, -0.91], "species'_gain_of_bader_electrons_with_the_hole": 0.12, "correction_for_the_hole's_images_already_included_eV": 2.43}}, {"line": "C 1s", "atom": "C2", "which_is": "C in benzotriazole, bonded to N and 2 C", "atoms_like_it_with_itself": 1, "bond_lengths_ang": {"N": [1.38], "C": [1.4, 1.4]}, "height_over_the_clean_face's_outermost_heavy_atom_ang": 0.9, "binding_energy_eV": {"r²SCAN": 292.69, "HSE06": 292.81, "PBEsol": 292.72}, "shifts": [{"from": "free benzotriazole's C bonded to N and 2 C (the one at 291.17 eV in r²SCAN, 1.38, 1.40 and 1.41 Å from its heavy neighbours)", "eV": {"r²SCAN": 1.52, "HSE06": 1.57, "PBEsol": 1.44}, "initial-state_part_in_r²SCAN_eV": 2.28, "final-state_part_in_r²SCAN_eV": -0.76}], "in_r²SCAN": {"bader_charge_without_and_with_the_hole_e": [0.26, -0.8], "species'_gain_of_bader_electrons_with_the_hole": 0.11, "correction_for_the_hole's_images_already_included_eV": 2.46}}, {"line": "C 1s", "atom": "C3", "which_is": "C in benzotriazole, bonded to N and 2 C", "atoms_like_it_with_itself": 1, "bond_lengths_ang": {"N": [1.37], "C": [1.39, 1.4]}, "height_over_the_clean_face's_outermost_heavy_atom_ang": 2.0, "binding_energy_eV": {"r²SCAN": 293.13, "HSE06": 293.24, "PBEsol": 293.14}, "shifts": [{"from": "free benzotriazole's C bonded to N and 2 C (the one at 291.79 eV in r²SCAN, 1.36, 1.39 and 1.41 Å from its heavy neighbours)", "eV": {"r²SCAN": 1.33, "HSE06": 1.37, "PBEsol": 1.26}, "initial-state_part_in_r²SCAN_eV": 2.04, "final-state_part_in_r²SCAN_eV": -0.71}], "in_r²SCAN": {"bader_charge_without_and_with_the_hole_e": [0.52, -0.8], "species'_gain_of_bader_electrons_with_the_hole": 0.1, "correction_for_the_hole's_images_already_included_eV": 2.49}}, {"line": "N 1s", "atom": "N4", "which_is": "N in benzotriazole, bonded to 2 N", "atoms_like_it_with_itself": 1, "bond_lengths_ang": {"N": [1.3, 1.33]}, "height_over_the_clean_face's_outermost_heavy_atom_ang": 0.8, "doubt": "Its energy was slow to settle, probably as electrons drifted into a level that the hole pulls down. So every functional's value may include some or all of that transfer, and a measured line may be split, or lie higher. ", "binding_energy_eV": {"r²SCAN": 407.83, "HSE06": 408.06, "PBEsol": 407.8}, "shifts": [{"from": "free benzotriazole's N bonded to 2 N", "eV": {"r²SCAN": 1.67, "HSE06": 1.76, "PBEsol": 1.58}, "initial-state_part_in_r²SCAN_eV": 2.6, "final-state_part_in_r²SCAN_eV": -0.93}], "in_r²SCAN": {"bader_charge_without_and_with_the_hole_e": [0.02, -0.33], "species'_gain_of_bader_electrons_with_the_hole": 0.17, "correction_for_the_hole's_images_already_included_eV": 2.43}}, {"line": "N 1s", "atom": "N5", "which_is": "N in benzotriazole, bonded to H, N and C", "atoms_like_it_with_itself": 1, "bond_lengths_ang": {"H": [1.01], "N": [1.33], "C": [1.37]}, "height_over_the_clean_face's_outermost_heavy_atom_ang": 1.9, "doubt": "Its energy was slow to settle, probably as electrons drifted into a level that the hole pulls down. So every functional's value may include some or all of that transfer, and a measured line may be split, or lie higher. ", "binding_energy_eV": {"r²SCAN": 408.72, "HSE06": 408.86, "PBEsol": 408.68}, "shifts": [{"from": "free benzotriazole's N bonded to H, C and N", "eV": {"r²SCAN": 1.8, "HSE06": 1.88, "PBEsol": 1.7}, "initial-state_part_in_r²SCAN_eV": 2.53, "final-state_part_in_r²SCAN_eV": -0.73}], "in_r²SCAN": {"bader_charge_without_and_with_the_hole_e": [-0.83, -0.93], "species'_gain_of_bader_electrons_with_the_hole": 0.15, "correction_for_the_hole's_images_already_included_eV": 2.47}}, {"line": "C 1s", "atom": "C6", "which_is": "C in benzotriazole, bonded to H and 2 C", "atoms_like_it_with_itself": 4, "bond_lengths_ang": {"H": [1.08], "C": [1.38, 1.4]}, "height_over_the_clean_face's_outermost_heavy_atom_ang": 0.6, "binding_energy_eV": {"r²SCAN": 291.37, "HSE06": 291.43, "PBEsol": 291.4}, "shifts": [{"from": "free benzotriazole's C bonded to H and 2 C (the mean of 4 such atoms, at 290.61 eV in r²SCAN, which lie from 290.48 to 290.77)", "eV": {"r²SCAN": 0.76, "HSE06": 0.78, "PBEsol": 0.71}, "initial-state_part_in_r²SCAN_eV": 1.48, "final-state_part_in_r²SCAN_eV": -0.72}], "in_r²SCAN": {"bader_charge_without_and_with_the_hole_e": [0.1, -1.2], "species'_gain_of_bader_electrons_with_the_hole": 0.08, "range_of_the_like_atoms'_initial-state_shifts_from_this_one_eV": [-0.13, 0.42], "correction_for_the_hole's_images_already_included_eV": 2.46}}, {"line": "Si 2p3/2", "atom": "Si7", "which_is": "surface Si bonded to 4 O, and to N of the species", "atoms_like_it_with_itself": 1, "bond_lengths_ang": {"O": [1.69, 1.72, 1.74, 1.74], "species N": [1.89]}, "height_over_the_clean_face's_outermost_heavy_atom_ang": -1.5, "binding_energy_eV": {"r²SCAN": 109.22, "HSE06": 109.31, "PBEsol": 108.96}, "shifts": [{"from": "the substrate's own line", "eV": {"r²SCAN": 0.41, "HSE06": 0.46, "PBEsol": 0.39}, "initial-state_part_in_r²SCAN_eV": 0.76, "final-state_part_in_r²SCAN_eV": -0.35}], "in_r²SCAN": {"bader_charge_without_and_with_the_hole_e": [3.21, 3.31], "correction_for_the_hole's_images_already_included_eV": 2.24}}], "agreement_of_the_functionals": {"shifts_whose_sign_they_agree_on": 7, "shifts_whose_sign_they_disagree_on": 0, "their_mean_span": "0.12 eV, or 8% of the shifts' mean size"}, "clean_face's_top_atoms'_binding_energies_in_r²SCAN_eV": ["Si bonded to 4 O, 1.1 Å deep: 109.34"], "structure": {"about": "In Å, with z along the outward normal. The atoms with lines are numbered, and the rest of the species and the slab's nearest atoms follow.", "cell_ang": [[12.048, 0.0, 0.0], [-0.184, 12.041, 0.0], [0.0, 0.0, 24.0]], "atoms": ["N1 0.00 0.00 0.00", "C2 0.01 -1.20 0.67", "C3 0.83 -1.02 1.79", "N4 0.73 0.88 0.61", "N5 1.23 0.28 1.68", "C6 -0.62 -2.43 0.41", "Si7 -0.75 0.31 -1.71", "C -0.38 -3.43 1.32", "C 0.46 -3.24 2.44", "C 1.08 -2.04 2.71", "H -0.84 -4.40 1.16", "H 0.63 -4.08 3.11", "H 1.72 -1.90 3.56", "H 1.85 0.81 2.27", "H -1.25 -2.57 -0.46", "O 0.28 1.30 -2.63", "O -1.46 1.77 -1.14", "O 0.18 -1.08 -2.21", "O -2.26 -0.54 -1.57", "O -2.72 6.69 -0.52", "O -2.07 0.76 -4.08", "O -0.36 5.88 -0.97", "Si -2.80 2.56 -1.49", "Si 0.34 2.01 -4.06", "Si -3.86 -0.16 -1.77", "Si 1.38 -1.55 -3.20", "H -3.67 6.74 -0.65", "O -1.90 -1.87 -4.00", "Si -1.93 5.53 -1.35", "O 1.97 7.56 -0.72", "O -4.00 1.40 -1.21", "H 1.61 4.14 -0.25", "Si -2.85 -0.63 -4.38", "Si 1.24 6.13 -1.15"]}, "run_times": ["the ground state of a slab in VASP, in PBEsol and then r²SCAN and then HSE06, with its answer to a field (109 atoms): 746 s on 16 vCPUs (Intel Xeon).", "a core hole of a slab in VASP, in PBEsol and then r²SCAN and then HSE06, 7 runs (109 atoms): 458 to 870 s each on 16 vCPUs (AMD EPYC, Intel Xeon)."]}